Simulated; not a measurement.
{"formula": "Cs2HgMnCl6", "space_group": "Fm-3m", "property": "magnetocrystalline anisotropy and orbital moments", "method": {"name": "r²SCAN with spin–orbit coupling, in the projected form, by second variation", "program": "dft", "known_error": "On insulators with first-row d³ or high-spin d⁵ ions in our tests, it missed the measured anisotropy by up to 0.35 meV per magnetic atom. On eight of those in the DFT code, second variation missed by up to 0.13 meV, which was half of that crystal's measured value, and gave the wrong sign for one with a tiny anisotropy. r²SCAN has no unique form for spins that can tilt. On 60 random magnets with small cells, in the DFT code but with older PAW data and coarser k-meshes, the spin–orbit part in its multicollinear form, which we trust less, differed from the projected form's by a median of 21%, and had the other sign for 6. In the projected form, second variation came within 10% of self-consistent runs for 56 of the 58 of those that had both."}, "notes": ["Spin–orbit coupling is added to the collinear state by second variation. In r²SCAN the spin moments within atomic spheres are Mn ±4.38 μB. This calculation leaves out the U, so its moments and gap differ from the ground state's. Without spin–orbit coupling, and on a rough k-mesh, the gap is about 0.7 eV.", "With so heavy an element, second variation can be a third off a self-consistent result.", "The anisotropy is for 0 K, and includes the dipolar energy. We haven't tested the orbital moments against measurements.", "The remaining notes are on the crystal's structure and ground state.", "In our tests on five chlorides and bromides, the gap in r²SCAN with a U was up to 1.5 eV too narrow.", "r²SCAN+U+rVV10 can choose the wrong magnetic order, or give one to a crystal that really has none."], "structure": {"cell": {"a": 10.358}, "sites": [["Cs", "8c", 0.25, 0.25, 0.25], ["Hg", "4a", 0, 0, 0], ["Mn", "4b", 0.5, 0.5, 0.5], ["Cl", "24e", 0.257, 0, 0]], "relaxed_in": "r²SCAN+U+rVV10 (U = 1.7 eV on Mn)", "starting_structure": "a calculated one from the Alexandria database"}, "values": {"anisotropy_constant_MJ_per_m3": 0.0, "anisotropy_energy_meV_per_magnetic_atom": 0.0001, "hard_axis": "a", "direction_is_clear_of_the_known_error": false, "orbital_moments_μB": {"spins along c": {"Mn": 0.003}, "spins along b": {"Mn": 0.003}}}, "ground_state": {"method": "r²SCAN+U+rVV10", "program": "dft", "energy_above_hull_meV_per_atom": 7, "magnetic_order": "antiferromagnetic"}, "notes_on_the_results": {"notes": ["In the calculated order, spins are opposed in 2/3 of the Mn–Mn pairs at 7.32 Å and in none at 10.36 Å. The real crystal's pattern can be another.", "The easiest direction comes out as c. Spins along b cost 0.0001 meV per magnetic atom more, and along a, the hardest, 0.0442. The barrier between the first two is K = 0.0000 MJ/m³. K is less than semilocal functionals usually miss by in an insulator, so which direction is easier isn't settled. The order has less symmetry than the crystal, and this is for the domain whose spins are reversed by the shortest step along [101] and kept by that along [011].", "In meV per magnetic atom, the energy along b less that along c is made of +0.0001 from spin–orbit coupling in second variation and +0.0000 from the dipolar fields between the atoms (without a sample's shape). Half the change in each element's spin–orbit energy is Cs +0.0000, Hg +0.0000, Mn +0.0000, Cl +0.0000. That splits what two elements cause together equally between them, and would add up to the first part if second order were exact.", "Orbital moments are means over a site's atoms, projected on orthogonalised (Löwdin) atomic orbitals, in second variation, and positive where parallel to the atom's spin.", "The dipolar part is summed over the spin density of the run without spin–orbit coupling. It leaves out each atom's field on itself, taking an atom to be all the points that lie nearest to it.", "In its projected form, r²SCAN sees the spin density only along the direction that is being tested, so a tilt of the spins away from that direction has no exchange field.", "The finest k-mesh has 256 points, with a smearing of 0.05 eV. The directions are compared by their free energies at that smearing. The PAW data and the cutoff, of 528 eV, are the defaults of the DFT code.", "The remaining notes are on the crystal's structure and ground state.", "The crystal's relaxation began in space group I4/mmm with 10 atoms in the primitive cell, and ended within 0.03 Å of the higher symmetry of space group Fm-3m."]}, "run_times": {"this_property": ["r²SCAN single point (20 atoms, 32 k-points, spin-polarised): 9 s on 8 vCPUs (Intel Xeon).", "NumPy and SciPy, dipolar sum over the spin density: 6 s on 8 vCPUs (Intel Xeon).", "r²SCAN single point with force-theorem magnetic anisotropy, continued from the converged state, 2 runs (20 atoms, 32 k-points, spin-polarised): 33 s and 84 s (256-point k-mesh for the non-self-consistent bands) on 8 vCPUs (Intel Xeon).", "Together these used 18 vCPU-minutes."]}}